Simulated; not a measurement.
{"formula": "K2CoSnO4", "space_group": "I-4", "property": "effective masses", "method": {"name": "r²SCAN+U without spin–orbit coupling or phonons, as the bare bands' conductivity masses, averaged over each edge's carriers at 300 K", "program": "The DFT code and BoltzTraP2 26.3.1"}, "notes": ["A carrier's mass is the harmonic mean over directions.", "The distance to the next band is the least at one k-point, among the states within 0.1 eV of the edge.", "A density-of-states mass is that of one band with both spins which would hold as many carriers.", "The moments are held in their order, which a real crystal may have lost at 300 K. Another order, even of nearly the same energy, can halve or double a heavy mass.", "Values are capped at 50 mₑ. A heavier mass is only rough, and the interpolation's noise can make it far too light.", "These masses can depend strongly on the U, and with the same U two codes differed by a quarter in one of our tests. Real carriers in such a crystal may hop as small polarons, which are left out.", "Coordinates of k are in the reciprocal axes of the conventional cell.", "The remaining notes are on the crystal's structure and ground state.", "In our tests on oxides, the gap in r²SCAN with a U missed measured ones by 0.5 eV on average, and was about as often too wide as too narrow.", "r²SCAN+U can choose the wrong magnetic order, or give one to a crystal that really has none."], "caution": "Some of these results are doubtful; see the notes after them.", "structure": {"cell": {"a": 5.931, "c": 7.477}, "sites": [["K", "2a", 0, 0, 0], ["K", "2c", 0, 0.5, 0.25], ["Co", "2b", 0, 0, 0.5], ["Sn", "2d", 0, 0.5, 0.75], ["O", "8g", 0.151, 0.2601, 0.6136]], "relaxed_in": "r²SCAN+U (U = 2.3 eV on Co)", "starting_structure": "a calculated one from the Alexandria database"}, "values": {"electron_mass_mₑ": 0.4, "electron_masses_by_direction_mₑ": {"in the ab plane": 0.43, "along c": 0.36}, "electron_density_of_states_mass_mₑ": 0.25, "effective_density_of_conduction_states_at_300_K_per_cm3": 3.1e+18, "conduction_bottom_at": "Γ", "distance_to_the_next_conduction_band_of_its_spin_eV": 4.17, "distance_to_the_conduction_bottom_of_the_other_spin_eV": 0.16, "hole_mass_mₑ": 5.1, "hole_masses_by_direction_mₑ": {"in the ab plane": 3.5, "along c": "over 50"}, "hole_density_of_states_mass_mₑ": 6.8, "effective_density_of_valence_states_at_300_K_per_cm3": 4.4e+20, "valence_top_at": "zone-boundary point k = (0.5, 0.5, 0.5)", "distance_to_the_next_valence_band_of_its_spin_eV": 0.23, "distance_to_the_valence_top_of_the_other_spin_eV": 0.2}, "ground_state": {"method": "r²SCAN+U", "program": "dft", "energy_above_hull_meV_per_atom": 46, "magnetic_order": "ferromagnetic"}, "notes_on_the_results": {"notes": ["Holes, whose edge lies at the zone-boundary point k = (0.5, 0.5, 0.5): 3.46 mₑ in the ab plane and 88 along c, with a harmonic mean of 5.09. Their density-of-states mass, that of one band with both spins which would hold as many carriers as all their valleys do, is 6.80 mₑ. At the edge's own wavevector, the next band of its spin lies 0.37 eV lower. Among the states within 0.1 eV of the edge, that vertical distance falls to about 0.23 eV. The other spin's edge lies about 0.20 eV lower.", "The remaining notes are on the crystal's structure and ground state.", "The crystal lies 46 meV per atom above another structure of this formula, one from our own calculations in space group C2/m."], "on_the_method": {"known_error": "We have no test on magnets or on bands as narrow as its holes', whose masses depend strongly on the functional and the U, and whose real carriers often hop as small polarons."}}, "run_times": {"this_property": ["r²SCAN+U single point with band energies, 7 runs (8 atoms, 8×8×8 k-mesh, spin-polarised): from 9 s (bands at 60 k-points) to 65 s (bands at 320 k-points) on 16 vCPUs, summing to 3.8 min.", "BoltzTraP2, band interpolation and Boltzmann transport (8 atoms, 5 bands, 468 irreducible k-points): 30 s on 4 vCPUs (AMD EPYC).", "Together these used 63 vCPU-minutes."]}}